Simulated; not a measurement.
{"material": "amorphous Ti₆₃Hf₃₇ oxide", "family": "amorphous high-κ oxides", "design": {"base": "Hf", "second": "Ti", "second_percent": 63, "third": null, "third_percent": 0, "fourth": null, "fourth_percent": 0, "nitrogen": 0}, "nominal_atomic_percent": {"Hf": 12.33, "O": 66.67, "Ti": 21.0}, "method": "One cell of this glass, which learned potentials quenched from the melt and DFT then relaxed. One cell's values scatter about the glass's. Springs kept the hot anions from pairing. So fast a quench leaves more disorder than a real glass has, and the composition may really crystallise or unmix. VASP then calculated the cells in r²SCAN+rVV10 at one k-point, without spin. A cell counts as relaxed if no force is over 0.15 eV/Å. A learned potential proposes how the ions follow a strain or a field, and directions in which it slides are pinned. That can leave one cell's modulus a fifth too high. The moduli are Voigt's averages, an upper bound. Neighbours are counted within 1.32 times the cation's usual distance to its three nearest anions, and their means are over the cations. The mean bond length averages each kind of bond's median. The formation energy is from the elements' crystals and molecules, whose runs had their own cutoff and k-meshes, with no correction. The electrons' responses are plain r²SCAN's. The spectrum is of independent electrons on a finer mesh, with the empty bands raised by HSE06's shift. Tauc's line is fitted where α is 30,000 to 200,000 per cm, and no gap is given where it ends well below the cells' lowest transitions. The index is at 633 nm, from ε∞ in a finite field, with that spectrum's dispersion.", "check_against_measurements": {"summary": "Against measurements on dense films and bulk glasses of oxides and oxynitrides, this method's mean error, and its root-mean-square error in a change, were: density 1% low and 5% (45 cases); Young's modulus 18% low and 21% (29 cases); index 1% high and 3% (34 cases); dielectric constant κ 3% low and 37% (76 cases); Tauc gap 13% low and 23% (31 cases, and 1 with no value). Over amorphous materials of all sorts, they were 1% high and 2% for 50 bond lengths, and 1% high and 13% for 53 coordination numbers. No formation energy or thermal conductivity was compared.", "properties": {"density": {"bar": "met", "least_change_taken_as_resolved": "12%"}, "Young's modulus": {"bar": "missed, with an error in a change of 21% (23% among films), against a bar of 11% and 64% for predicting no change", "least_change_taken_as_resolved": "26%"}, "refractive index": {"bar": "missed, with an error in a change of 4.1% among films, against a bar of 3.5% and 19% for predicting no change", "least_change_taken_as_resolved": "7%"}, "dielectric constant κ": {"bar": "missed, with an error in a change of 37% (45% among films), against a bar of 15% and 90% for predicting no change", "least_change_taken_as_resolved": "57%"}, "Tauc gap": {"bar": "missed, with an error in a change of 23%, against a bar of 9% and 39% for predicting no change", "least_change_taken_as_resolved": "26%"}, "mean bond length": {"bar": "missed, with an error in a change of 2.7% among films, against a bar of 2% and 22% for predicting no change", "least_change_taken_as_resolved": "4%"}, "mean coordination number": {"bar": "missed, with an error in a change of 13% (15% among films), against a bar of 10% and 69% for predicting no change", "least_change_taken_as_resolved": "17%"}}}, "atoms_in_the_cell": {"Hf": 12, "O": 66, "Ti": 21}, "density_g_per_cm3": 6.236, "youngs_modulus_gpa": 132.228, "mean_coordination": 6.212, "mean_bond_length_angstrom": 2.02, "formation_energy_ev_per_atom": -3.451, "static_dielectric_constant": 26.431, "refractive_index": 2.332, "tauc_gap_ev": 4.119, "bulk_modulus_gpa": 124.343, "shear_modulus_gpa": 49.982, "electronic_dielectric_constant": 5.164, "hse06_gap_between_levels_at_gamma_ev": 4.246, "failures": [], "structure_from_the_learned_potential": {"cubic_cell_side_angstrom": 10.393, "positions_angstrom": {"Hf": [[4.223, 6.838, 6.396], [1.975, 9.378, 3.2], [8.891, 5.273, 4.121], [6.487, 5.975, 8.823], [8.911, 3.999, 7.093], [4.002, 7.272, 1.144], [9.68, 6.48, 9.695], [8.09, 3.995, 0.613], [7.315, 7.622, 6.297], [1.564, 5.142, 1.288], [6.244, 1.888, 9.03], [5.345, 4.788, 3.378]], "O": [[8.7, 6.836, 2.665], [5.777, 7.929, 8.122], [3.944, 5.638, 7.958], [5.699, 0.609, 5.226], [0.772, 0.361, 0.199], [0.166, 2.375, 4.138], [2.12, 6.208, 6.251], [1.358, 3.106, 1.508], [3.312, 0.591, 6.49], [9.553, 8.478, 10.088], [2.467, 3.348, 7.398], [1.394, 8.985, 8.79], [4.311, 2.591, 9.665], [1.248, 6.904, 0.13], [1.677, 4.627, 3.368], [8.692, 3.796, 2.656], [5.504, 6.879, 2.544], [10.372, 2.789, 7.677], [0.103, 9.599, 4.2], [1.664, 0.958, 2.693], [9.763, 2.507, 10.377], [8.471, 4.827, 8.907], [9.476, 0.277, 8.435], [7.965, 9.415, 7.011], [3.979, 2.711, 2.681], [8.426, 0.975, 5.24], [0.308, 8.48, 6.616], [9.961, 5.079, 0.738], [8.1, 3.454, 5.228], [1.945, 1.017, 8.483], [6.97, 5.6, 4.168], [0.092, 4.3, 5.735], [6.132, 4.16, 1.583], [5.418, 0.476, 1.717], [3.785, 0.039, 3.786], [5.795, 8.322, 0.58], [2.492, 4.589, 9.92], [8.816, 6.051, 6.158], [7.048, 10.21, 9.727], [3.995, 5.713, 4.645], [7.625, 6.217, 0.358], [4.951, 5.988, 10.18], [7.597, 2.421, 7.552], [6.996, 1.56, 3.118], [0.279, 6.645, 4.424], [2.533, 2.669, 5.012], [3.381, 8.657, 6.984], [0.381, 8.754, 1.959], [6.294, 4.007, 9.5], [8.442, 8.451, 4.802], [5.573, 3.091, 4.548], [3.597, 8.208, 9.727], [7.315, 2.079, 0.398], [2.886, 8.278, 4.627], [9.152, 0.995, 2.259], [2.83, 9.087, 1.389], [3.736, 5.126, 1.705], [0.444, 5.828, 8.106], [2.306, 6.929, 2.501], [5.209, 2.437, 7.161], [8.156, 7.309, 8.361], [5.523, 8.232, 5.49], [6.227, 5.884, 6.814], [7.781, 9.138, 2.101], [4.808, 0.392, 8.665], [0.65, 0.638, 6.227]], "Ti": [[0.311, 1.543, 1.436], [4.252, 9.692, 5.457], [9.302, 8.56, 3.086], [1.335, 8.786, 0.199], [9.472, 9.959, 5.775], [8.376, 9.273, 8.867], [5.083, 9.079, 9.337], [1.841, 9.768, 7.277], [7.18, 0.558, 1.524], [2.181, 6.203, 4.174], [7.016, 7.401, 1.696], [2.215, 2.691, 3.224], [0.971, 2.593, 5.884], [0.169, 1.51, 9.032], [3.53, 1.845, 7.932], [0.303, 6.694, 6.337], [4.662, 4.198, 0.262], [8.779, 2.148, 3.79], [2.291, 4.995, 8.144], [6.5, 2.181, 5.865], [5.1, 1.372, 3.385]]}}, "structure_relaxed_by_dft": {"cubic_cell_side_angstrom": 10.383, "positions_angstrom": {"Hf": [[4.211, 6.825, 6.385], [1.966, 9.376, 3.206], [8.884, 5.266, 4.111], [6.466, 5.957, 8.813], [8.904, 4.013, 7.086], [4.011, 7.256, 1.145], [9.654, 6.476, 9.68], [8.084, 3.99, 0.611], [7.303, 7.594, 6.286], [1.543, 5.144, 1.284], [6.245, 1.889, 9.012], [5.341, 4.792, 3.382]], "O": [[8.684, 6.828, 2.657], [5.761, 7.909, 8.111], [3.937, 5.644, 7.965], [5.697, 0.607, 5.224], [0.779, 0.359, 0.184], [0.17, 2.38, 4.14], [2.121, 6.205, 6.242], [1.363, 3.104, 1.504], [3.315, 0.593, 6.492], [9.542, 8.478, 10.061], [2.463, 3.356, 7.405], [1.41, 8.985, 8.779], [4.291, 2.594, 9.66], [1.222, 6.897, 0.125], [1.664, 4.624, 3.359], [8.687, 3.796, 2.652], [5.509, 6.87, 2.539], [10.355, 2.783, 7.659], [0.098, 9.586, 4.203], [1.659, 0.955, 2.681], [9.749, 2.5, 10.351], [8.458, 4.82, 8.902], [9.488, 0.247, 8.386], [7.945, 9.395, 6.993], [3.975, 2.705, 2.684], [8.411, 0.983, 5.242], [0.303, 8.465, 6.61], [9.943, 5.068, 0.733], [8.123, 3.46, 5.211], [1.937, 1.029, 8.459], [6.963, 5.603, 4.178], [0.111, 4.31, 5.733], [6.131, 4.152, 1.595], [5.409, 0.466, 1.735], [3.769, 0.046, 3.8], [5.795, 8.315, 0.557], [2.491, 4.605, 9.92], [8.808, 6.037, 6.149], [7.049, 10.225, 9.705], [3.987, 5.708, 4.635], [7.61, 6.205, 0.356], [4.955, 5.968, 10.188], [7.597, 2.429, 7.542], [6.992, 1.557, 3.122], [0.275, 6.647, 4.413], [2.544, 2.674, 5.012], [3.389, 8.648, 6.982], [0.381, 8.741, 1.955], [6.285, 3.989, 9.494], [8.436, 8.44, 4.802], [5.587, 3.098, 4.547], [3.578, 8.171, 9.72], [7.301, 2.075, 0.402], [2.882, 8.256, 4.622], [9.151, 1.001, 2.25], [2.834, 9.07, 1.397], [3.74, 5.115, 1.716], [0.43, 5.816, 8.097], [2.3, 6.911, 2.484], [5.207, 2.427, 7.159], [8.133, 7.294, 8.353], [5.514, 8.213, 5.485], [6.209, 5.867, 6.806], [7.785, 9.135, 2.091], [4.799, 0.396, 8.676], [0.653, 0.636, 6.211]], "Ti": [[0.317, 1.546, 1.418], [4.253, 9.679, 5.456], [9.302, 8.548, 3.087], [1.348, 8.777, 0.199], [9.448, 9.949, 5.792], [8.354, 9.26, 8.853], [5.053, 9.059, 9.318], [1.841, 9.768, 7.263], [7.179, 0.565, 1.53], [2.18, 6.203, 4.159], [7.016, 7.4, 1.684], [2.205, 2.688, 3.225], [0.978, 2.603, 5.884], [0.166, 1.5, 9.006], [3.534, 1.855, 7.939], [0.307, 6.685, 6.328], [4.655, 4.183, 0.284], [8.773, 2.142, 3.785], [2.283, 5.003, 8.147], [6.508, 2.181, 5.852], [5.093, 1.367, 3.381]]}}, "run_times": ["melt and quench on the learned potential PET-MAD-S 1.6 (with VASP's single points, to correct its pressure), 6 runs (99 to 102 atoms): 4,185 to 6,986 s each on 4 vCPUs (AMD EPYC, Intel Xeon).", "r²SCAN+rVV10 relaxation in VASP, 6 runs (99 to 102 atoms): 314 to 2,477 s each on 16 vCPUs (AMD EPYC, Intel Xeon).", "r²SCAN response to a field in VASP, 4 runs (99 to 102 atoms): 1,323 to 2,208 s each on 16 vCPUs (AMD EPYC).", "r²SCAN+rVV10 force constants in VASP, 4 runs (99 to 102 atoms): 725 to 1,186 s each on 16 vCPUs (AMD EPYC, Intel Xeon).", "r²SCAN+rVV10 elastic constants in VASP, 5 runs (99 to 102 atoms): 1,521 to 6,942 s each on 16 vCPUs (AMD EPYC).", "HSE06 levels in VASP, 4 runs (99 to 102 atoms): 213 to 322 s each on 16 vCPUs (AMD EPYC).", "r²SCAN optical spectrum in VASP, 4 runs (99 to 102 atoms): 622 to 1,019 s each on 16 vCPUs (AMD EPYC).", "r²SCAN+rVV10 elastic constants in VASP, with no result: 3,356 s on 16 vCPUs (Intel Xeon)."]}